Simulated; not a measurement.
{"formula": "La4FeGa3O12", "space_group": "P-1", "property": "band gap and magnetic moments under pressure", "method": {"name": "r²SCAN+U (U = 2.5 eV on Fe), from cells of slightly less and more volume with the shape and atoms relaxed, at 0 K", "program": "dft", "known_error": "In our tests of r²SCAN on nine mostly stiff crystals without moments, the gap's dE/d ln V was on average 1.0 eV from the measured one and its dE/dP 7 meV per GPa, though a soft crystal's error per GPa can be many times that, and those tests say nothing of a magnet's slopes."}, "notes": ["The remaining notes are on the crystal's structure and ground state.", "In our tests on oxides, the gap in r²SCAN with a U missed measured ones by 0.5 eV on average, and was about as often too wide as too narrow.", "r²SCAN+U can choose the wrong magnetic order, or give one to a crystal that really has none."], "caution": "Some of these results are doubtful; see the notes after them.", "structure": {"cell": {"a": 5.519, "b": 5.515, "c": 9.541, "alpha": 106.86, "beta": 90.21, "gamma": 119.52}, "sites": [["La", "2i", 0.1193, 0.2448, 0.3759], ["La", "2i", 0.3825, 0.7573, 0.1259], ["Fe", "1a", 0, 0, 0], ["Ga", "1f", 0.5, 0, 0.5], ["Ga", "2i", 0.2488, 0.4986, 0.7489], ["O", "2i", 0.0483, 0.6701, 0.8729], ["O", "2i", 0.1469, 0.2095, 0.8524], ["O", "2i", 0.1056, 0.7917, 0.396], ["O", "2i", 0.3544, 0.7899, 0.6447], ["O", "2i", 0.4005, 0.2115, 0.1054], ["O", "2i", 0.4497, 0.3245, 0.6243]], "relaxed_in": "r²SCAN+U (U = 2.5 eV on Fe)", "starting_structure": "a calculated one from the Materials Project"}, "values": {"gap_slope_with_pressure_meV_per_GPa": -3.6, "gap_slope_with_log_volume_eV": 0.67, "least_direct_gap_slope_with_log_volume_eV": null, "log_moment_slope_with_log_volume": 0.03, "hydrostatic_bulk_modulus_GPa": 184}, "ground_state": {"method": "r²SCAN+U", "program": "dft", "energy_above_hull_meV_per_atom": 8, "band_gap_eV": 2.73, "magnetic_order": "antiferromagnetic"}, "notes_on_the_results": {"notes": ["With 2% less and more volume (steps of 0.02 in ln V), and the shape and atoms relaxed, in the same magnetic order, the pressure changes by +3.85 and −3.50 GPa, which is a bulk modulus of 184 GPa. Each 1% of volume changes a by 0.36%, b by 0.36% and c by 0.33%, and the angles too.", "The r²SCAN+U gap changes by −16 meV when squeezed and by +11 meV when stretched, so dE/d ln V is 0.67 eV and dE/dP is −3.6 meV per GPa.", "The least direct gap is given no slope, since the cell folds the bands of a smaller one.", "The integral of the spin density's size, which is 0.25 μB per atom, changes by −0.06% when squeezed and by +0.06% when stretched, so d ln m/d ln V is 0.03.", "A slope of under 1 eV in the volume is within the method's error, so even its sign is unsure."]}, "run_times": {"this_property": ["r²SCAN+U relaxation in a fixed cell, 9 runs (40 atoms, 84 k-points, spin-polarised): from 72 s (4 steps) to 1.7 min (5 steps) on 16 vCPUs (AMD EPYC), summing to 13 min.", "r²SCAN+U single point with band energies, 3 runs (40 atoms, 84 k-points, bands at 48 k-points, spin-polarised): 52 to 72 s each on 16 vCPUs (AMD EPYC), summing to 2.9 min.", "Together these used 4.2 vCPU-hours."]}}